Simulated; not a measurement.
{"formula": "C6H16N6NiS2", "space_group": "P-1", "property": "electric field gradients and quadrupole couplings", "method": {"name": "r²SCAN+rVV10", "program": "our DFT code", "known_error": "In our tests on 74 crystals, 83 quadrupole couplings of various elements lay typically 10% from the measured ones, and within 25% four times in five, though small ones can be far off."}, "notes": ["The gradients are for atoms at rest. Vzz is the tensor's principal value of largest size. A coupling is the size of eQVzz/h, for the isotope's tabulated quadrupole moment Q (Stone, IAEA, INDC(NDS)-0833, 2021). A site's number counts its element's sites in the structure's order.", "The gradient at Ni is less sure than the known error says. In our repeats of gradients over 0.3 × 10²¹ V/m² that passed our other checks, our DFT code's and VASP's sizes differed by over a quarter at 17 of 48 sites of Ni and 12 of 44 of Ir, against 4% of all others.", "Our tests had no ²H, and no ¹⁴N in a molecule. Where water or a CH₃, NH₃ or NH₄ group turns, a measured coupling is an average, and can be far smaller."], "caution": "Some of these results are doubtful; see the notes after them.", "structure": {"cell": {"a": 5.533, "b": 7.132, "c": 7.628, "alpha": 71.08, "beta": 89.24, "gamma": 82.6}, "sites": [["Ni", "1a", 0, 0, 0], ["C", "2i", 0.1056, 0.8114, 0.3749], ["C", "2i", 0.2048, 0.3293, 0.7465], ["C", "2i", 0.3498, 0.8495, 0.7661], ["N", "2i", 0.1085, 0.1424, 0.7542], ["N", "2i", 0.3008, 0.0387, 0.6749], ["N", "2i", 0.4885, 0.2666, 0.3019], ["H", "2i", 0.0489, 0.7398, 0.5162], ["H", "2i", 0.0635, 0.4333, 0.7784], ["H", "2i", 0.1742, 0.9501, 0.367], ["H", "2i", 0.2479, 0.7137, 0.3356], ["H", "2i", 0.2703, 0.3971, 0.6073], ["H", "2i", 0.3559, 0.2928, 0.847], ["H", "2i", 0.4029, 0.1965, 0.4204], ["H", "2i", 0.406, 0.3959, 0.2114], ["S", "2i", 0.2006, 0.7339, 0.9674]], "relaxed_in": "r²SCAN+rVV10", "starting_structure": "a measured one from the Crystallography Open Database"}, "values": {"sites": {"Ni": {"Vzz_1e21_V_per_m2": -17.0, "asymmetry": 0.81, "isotope": "61Ni", "quadrupole_coupling_size_MHz": 66.6, "highest_NQR_line_MHz": 36.8}, "C1": {"Vzz_1e21_V_per_m2": 3.26, "asymmetry": 0.1}, "C2": {"Vzz_1e21_V_per_m2": 3.27, "asymmetry": 0.11}, "C3": {"Vzz_1e21_V_per_m2": 2.38, "asymmetry": 0.51}, "N1": {"Vzz_1e21_V_per_m2": -6.46, "asymmetry": 0.65, "Vzz_axis": "at 79° to its shortest bond (to N)", "isotope": "14N", "quadrupole_coupling_size_MHz": 3.19, "highest_NQR_line_MHz": 2.91}, "N2": {"Vzz_1e21_V_per_m2": 10.0, "asymmetry": 0.05, "Vzz_axis": "at 54° to its shortest bond (to C)", "isotope": "14N", "quadrupole_coupling_size_MHz": 4.95, "highest_NQR_line_MHz": 3.77}, "N3": {"Vzz_1e21_V_per_m2": -8.45, "asymmetry": 0.32, "Vzz_axis": "at 83° to the line to its nearest atom, an H", "isotope": "14N", "quadrupole_coupling_size_MHz": 4.17, "highest_NQR_line_MHz": 3.47}, "H1": {"Vzz_1e21_V_per_m2": 2.73, "asymmetry": 0.07, "isotope": "2H", "quadrupole_coupling_size_MHz": 0.188, "highest_NQR_line_MHz": 0.144}, "H2": {"Vzz_1e21_V_per_m2": 2.76, "asymmetry": 0.08, "isotope": "2H", "quadrupole_coupling_size_MHz": 0.191, "highest_NQR_line_MHz": 0.147}, "H3": {"Vzz_1e21_V_per_m2": 2.78, "asymmetry": 0.07, "isotope": "2H", "quadrupole_coupling_size_MHz": 0.192, "highest_NQR_line_MHz": 0.147}, "H4": {"Vzz_1e21_V_per_m2": 2.79, "asymmetry": 0.07, "isotope": "2H", "quadrupole_coupling_size_MHz": 0.193, "highest_NQR_line_MHz": 0.148}, "H5": {"Vzz_1e21_V_per_m2": 2.74, "asymmetry": 0.07, "isotope": "2H", "quadrupole_coupling_size_MHz": 0.19, "highest_NQR_line_MHz": 0.145}, "H6": {"Vzz_1e21_V_per_m2": 2.7, "asymmetry": 0.07, "isotope": "2H", "quadrupole_coupling_size_MHz": 0.186, "highest_NQR_line_MHz": 0.143}, "H7": {"Vzz_1e21_V_per_m2": 3.0, "asymmetry": 0.21, "isotope": "2H", "quadrupole_coupling_size_MHz": 0.207, "highest_NQR_line_MHz": 0.166}, "H8": {"Vzz_1e21_V_per_m2": 3.6, "asymmetry": 0.19, "isotope": "2H", "quadrupole_coupling_size_MHz": 0.249, "highest_NQR_line_MHz": 0.198}, "S": {"Vzz_1e21_V_per_m2": 18.7, "asymmetry": 0.39, "isotope": "33S", "quadrupole_coupling_size_MHz": 31.4, "highest_NQR_line_MHz": 16.1}}}, "ground_state": {"method": "r²SCAN+rVV10", "program": "our DFT code", "energy_above_hull_meV_per_atom": 196, "magnetic_order": "none"}, "notes_on_the_results": {"notes": ["By Löwdin's projections, N1's p orbital along the axis of Vzz holds 1.49 electrons, and the two across it 1.13 each on average; N2's p orbital along the axis of Vzz holds 0.97 electrons, and the two across it 1.46 each on average; N3's p orbital along the axis of Vzz holds 1.70 electrons, and the two across it 1.27 each on average. These counts move charge from anions to cations, so they compare only between sites with like neighbours, and to about 0.03 electron. In our tests such counts followed large changes of a gradient, but not always those of about 10%.", "Where the asymmetry is near 1, Vzz's sign and axis say little.", "The remaining notes are on the crystal's structure and ground state.", "Its volume ends 5% smaller than in the measured structure from which it began. The calculation leaves out thermal and zero-point expansion.", "In our tests on crystals of molecules, so narrow a gap in r²SCAN+rVV10 was typically 40 to 50% narrower than HSE06's."]}, "run_times": {"this_property": ["Our DFT code, r²SCAN+rVV10 single point with electric field gradients (31 atoms, 144 k-points): 14 s on 16 vCPUs (AMD EPYC).", "Our DFT code, r²SCAN+rVV10 single point (31 atoms, 144 k-points): 25 s on 16 vCPUs (Intel Xeon).", "Together these used 10 vCPU-minutes."]}}